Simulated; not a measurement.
{"formula": "Ba2BiCu3O6", "space_group": "P4/mmm", "property": "band gap", "method": {"name": "HSE06, without phonons or spin–orbit coupling", "program": "dft", "known_error": "In our tests on nine magnetic oxides of copper, HSE06's gap was always wider than the measured one, by 1.4 eV on average."}, "notes": ["Whether the gap is direct is judged in the zone of the magnetic cell, which is twice as large as the crystal's primitive cell and folds its bands.", "Spin–orbit coupling, which is left out, may narrow this gap.", "In our tests on 266 insulators with bismuth, it took 0.45 eV off the gap in the median, and up to 1.7.", "HSE06 with spin–orbit coupling isn't set up here for magnets.", "The remaining notes are on the crystal's structure and ground state.", "r²SCAN binds monovalent Cu in oxides too weakly against divalent Cu and the metal, by about 0.1 eV for each Cu atom in our test against measurement. So it makes Cu₂O unstable against CuO and Cu, though the real one is stable.", "Without a U, r²SCAN can turn an insulating oxide or halide with moments into a metal.", "r²SCAN can give a metal moments that are too large, or that the real one lacks, and can choose the wrong order."], "structure": {"cell": {"a": 3.885, "c": 12.002}, "sites": [["Ba", "2g", 0, 0, 0.3089], ["Bi", "1a", 0, 0, 0], ["Cu", "1d", 0.5, 0.5, 0.5], ["Cu", "2h", 0.5, 0.5, 0.1445], ["O", "2h", 0.5, 0.5, 0.3505], ["O", "4i", 0, 0.5, 0.1301]], "relaxed_in": "r²SCAN", "starting_structure": "a calculated one from the Alexandria database"}, "values": {"band_gap_eV": 2.07, "gap_type": "indirect", "least_direct_gap_eV": 2.29, "band_gap_with_spin_orbit_eV": null, "sizes_of_the_largest_moments_within_atomic_spheres_μB": {"Cu": 0.68}}, "ground_state": {"method": "r²SCAN", "program": "dft", "energy_above_hull_meV_per_atom": 36, "band_gap_eV": 0.0, "band_gap_with_spin_orbit_eV": 0.0, "magnetic_order": "antiferromagnetic"}, "notes_on_the_results": {"notes": ["The structure was relaxed as a metal's, since r²SCAN leaves it no gap."]}, "run_times": {"this_property": ["HSE06 single point with band energies, 2 runs (24 atoms, 75 k-points, bands at 5 k-points, spin-polarised): 1.9 to 2.2 min each on 32 vCPUs (AMD EPYC)."]}}